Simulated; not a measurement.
{"formula": "Mo3Si", "space_group": "Pm-3n", "property": "lattice thermal conductivity", "of": {"temperature_K": 300}, "method": {"name": "the phonons' Boltzmann equation with three-phonon, four-phonon and isotope scattering but none by electrons, and wave-like tunnelling between branches, on forces from r²SCAN", "program": "The DFT code, phono3py 4.13 and FourPhonon 1.3, with our own scripts for the force constants", "known_error": "In our test on six metals, against the lattice's part in published calculations that have the electrons' scattering, three came within 15% and three were about 2 to 4 times too high, and four carbides and nitrides that we checked for their high values were 4 to 9 times too high."}, "notes": ["The conductivity is a mean over directions, for the perfect lattice as it is at 0 K, whether or not that survives to this temperature.", "The force constants were fitted to the forces in 62 randomly displaced supercells, without the long-range forces of Born charges, which need a gap.", "In r²SCAN the crystal has no gap, or one of under 0.1 eV. Heat that electrons carry, which is most of a good metal's, is left out, and so is their scattering of phonons. In our test, InAs, InSb and black phosphorus, whose calculated gaps are under 0.1 eV, came within 13% of their measured conductivities. Cu, TiC and θ-TaN came within 15% of the lattice's part in published calculations that have that scattering, but W was 4 times as high. Al was about 2 to 3.5 times as high as published even without it.", "The strongest bonds set the cubic forces' share, which says little of a loosely held atom.", "The carriers' medians are weighted by the heat that each mode carries, and that of the free path needn't be the product of the other two. These medians follow whichever modes still carry the heat, so more scattering can raise them.", "Branches are counted from the lowest at each wavevector.", "The phonons' mesh has 1,331 wavevectors, and a listed mode's share of the heat is that of all its equivalent wavevectors together. The modes nearest Γ also stand for the longer waves that the mesh misses, so their shares, and those of the lowest frequencies, depend on the mesh.", "Tunnelling between branches is in the conductivity, and is left out of the shares of the heat and of the medians. Tunnelling isn't calculated again for any figure in grains, with one isotope or without four-phonon scattering.", "The grains' walls are taken to scatter every phonon.", "The heat capacity and the diffusivity too are the vibrations' alone.", "The supercells' electrons are smeared by 0.2 eV, which weakens any anomaly that comes from the Fermi surface.", "Wavevectors q are in the reciprocal axes of the conventional cell."], "caution": "Some of these results are doubtful; see the notes after them.", "values": {"conductivity_W_per_m_K": 39, "isotopically_pure_conductivity_W_per_m_K": 52, "conductivity_in_100_nm_grains_W_per_m_K": 20, "lattice_thermal_diffusivity_mm2_per_s": 15, "isochoric_heat_capacity_MJ_per_m3_K": 2.55, "heat_carriers": {"median_free_path_nm": 100, "median_speed_km_per_s": 3.6, "median_lifetime_ps": 28, "percent_of_heat_capacity_that_carries_half_the_heat": 2.7}, "frequency_below_which_heat_is_carried_cm-1": {"50%": 102, "90%": 242}, "percent_of_heat_by_frequency_cm-1": {"0 to 25": 4, "25 to 50": 10, "50 to 75": 12, "75 to 100": 19, "100 to 125": 16, "125 to 150": 8, "150 to 175": 6, "175 to 200": 4, "200 to 225": 8, "225 to 250": 8, "over 250": 4}, "percent_of_heat_by_branch": {"1": 25, "2": 21, "3": 24, "4": 3, "5": 2, "6": 1, "7 to 24": 24}, "modes_that_carry_the_most_heat": [{"branch": 3, "at": "q = (1/11, 1/11, 0)", "equivalent_wavevectors": 12, "frequency_cm-1": 61, "speed_km_per_s": 6.7, "lifetime_ps": 64, "percent_of_heat": 3.8}, {"branch": 3, "at": "q = (2/11, 1/11, 0)", "equivalent_wavevectors": 24, "frequency_cm-1": 95, "speed_km_per_s": 6.2, "lifetime_ps": 45, "percent_of_heat": 3.5}, {"branch": 3, "at": "q = (1/11, 0, 0)", "equivalent_wavevectors": 6, "frequency_cm-1": 46, "speed_km_per_s": 7.2, "lifetime_ps": 83, "percent_of_heat": 3.2}, {"branch": 3, "at": "q = (2/11, 1/11, 1/11)", "equivalent_wavevectors": 24, "frequency_cm-1": 102, "speed_km_per_s": 6.0, "lifetime_ps": 41, "percent_of_heat": 2.9}, {"branch": 3, "at": "q = (1/11, 1/11, 1/11)", "equivalent_wavevectors": 8, "frequency_cm-1": 73, "speed_km_per_s": 6.5, "lifetime_ps": 76, "percent_of_heat": 2.5}, {"branch": 2, "at": "q = (1/11, 0, 0)", "equivalent_wavevectors": 6, "frequency_cm-1": 22, "speed_km_per_s": 3.6, "lifetime_ps": 210, "percent_of_heat": 2.1}, {"branch": 1, "at": "q = (1/11, 0, 0)", "equivalent_wavevectors": 6, "frequency_cm-1": 22, "speed_km_per_s": 3.6, "lifetime_ps": 210, "percent_of_heat": 2.1}, {"branch": 1, "at": "q = (3/11, 2/11, 1/11)", "equivalent_wavevectors": 48, "frequency_cm-1": 85, "speed_km_per_s": 3.6, "lifetime_ps": 40, "percent_of_heat": 1.8}], "heat_capacity_weighted_anharmonic_linewidth_percent_of_frequency": 0.29, "cubic_forces_at_classical_thermal_displacements_percent_of_harmonic": 9, "four_phonon_percent_of_heat_carrying_phonons_scattering": 2, "tunnelling_percent_of_conductivity": 1}, "measured": ["Measured: thermal conductivity 39.7 W/(m K) (293 K, 8.6% bound Si)."], "structure": {"cell": {"a": 4.885}, "sites": [["Mo", "6c", 0.25, 0, 0.5], ["Si", "2a", 0, 0, 0]], "relaxed_in": "r²SCAN", "starting_structure": "a measured one from the Crystallography Open Database"}, "ground_state": {"method": "r²SCAN", "program": "dft", "energy_above_hull_meV_per_atom": 0, "magnetic_order": "none"}, "notes_on_the_results": {"notes": ["Its phonons live so long that scattering by electrons, which is left out, may well dominate. So the conductivity may be several times too high, and fall too fast with temperature.", "The conductivity would be 2% higher without four-phonon scattering, and 2% lower in the relaxation-time approximation.", "Our own correction for the longest sound waves, which phono3py's mesh samples poorly, gives 7% of the conductivity.", "A separate calculation of its harmonic spectrum, by frozen waves, found no imaginary mode at its own wavevectors."]}, "run_times": {"this_property": ["Drawing of randomly displaced supercells: 1 s on 4 vCPUs (AMD EPYC).", "r²SCAN single point, 66 runs: from 10 s (24 atoms, 48 k-points) to 96 s (40 atoms, 40 k-points) on 16 vCPUs, summing to 35 min.", "phono3py and FourPhonon, phonon Boltzmann transport with three-phonon scattering and randomly sampled four-phonon processes, after a fit of force constants to given forces (8 atoms, 1,331 three-phonon q-points): 64 s on 16 vCPUs (Intel Xeon).", "Together these used 9.6 vCPU-hours."]}}